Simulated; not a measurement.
{"formula": "ScHf2ZnN", "space_group": "P4/mmm", "property": "orbital make-up of the electronic states", "method": {"name": "r²SCAN, with Löwdin's projections of the states", "program": "our DFT code", "known_error": "In our tests on 61 crystals, our DFT code and VASP agreed within 0.05 eV on a centre and 1 point on a share nine times in ten, but another choice of orbitals often changes a share by 10 to 60% of itself, and typically moves a centre by 0.1 eV, or by 0.3 for an early metal's d and 0.7 for a metal's p."}, "notes": ["Our DFT code projects the states on free atoms' orbitals, made orthogonal by Löwdin's method, and our own script averages over energy, so counts and shares are approximate.", "A shell's centre is the mean energy of the middle 80% of its filled states, over all its element's atoms, and its marks are the means around their 10% and 90% points. Its count includes its share of the bonds, so a formally empty shell has one too.", "What a shell has below the lowest energy that is counted, as in the 2s bands of N, O and F, is left out, so its count can be short.", "In our tests against measurement (in arXiv:1505.05245 and arXiv:2007.11150), r²SCAN put the d states of Zn and Cd 1.6 to 3.2 eV too high.", "Energies are from the Fermi level, and states are counted down to −12 eV, or −17 for Zn 3d. A shell may have gaps between its marks, so its centre is a mean and needn't be a level. Weight in a distant band can pull a mark far out, and the centre too.", "Densities of states are of both spins, and are converged to about 5%, except beside narrow peaks and in dips. Those at the Fermi level are averaged over about 0.1 eV, so beside a steep edge they take in its tail.", "The rest of the states lies in shells that aren't named, such as most elements' outer s, or in no orbital, as between the atoms. Most metals' empty p shells aren't projected on, so their neighbours' counts and shares take in part of that weight.", "The d shell of Sc is wide enough to take in part of the neighbours' states, so its weight in the filled states and at the Fermi level can be too high.", "These states are calculated without spin–orbit coupling, which would split Hf 5d."], "structure": {"cell": {"a": 4.372, "c": 4.349}, "sites": [["Sc", "1a", 0, 0, 0], ["Hf", "2e", 0, 0.5, 0.5], ["Zn", "1c", 0.5, 0.5, 0], ["N", "1b", 0, 0, 0.5]], "relaxed_in": "r²SCAN", "starting_structure": "a calculated one from the Alexandria database"}, "values": {"filled_shells": {"Sc 3d": {"electrons_per_atom": 1.9, "centre_eV": -2.2, "lower_mark_eV": -5.9, "upper_mark_eV": -0.4}, "Hf 5d": {"electrons_per_atom": 3.1, "centre_eV": -2.41, "lower_mark_eV": -6.0, "upper_mark_eV": -0.5}, "Zn 3d": {"electrons_per_atom": 9.9, "centre_eV": -7.15, "lower_mark_eV": -7.2, "upper_mark_eV": -7.0}, "N 2p": {"electrons_per_atom": 4.1, "centre_eV": -5.44, "lower_mark_eV": -7.0, "upper_mark_eV": -4.0}}, "states_at_the_fermi_level_per_eV_per_atom": 0.41, "mean_states_per_eV_per_atom_in_ranges_from_the_fermi_level": {"−1.5 to 0 eV": 0.54, "−0.3 to 0 eV": 0.4, "0 to 0.3 eV": 0.43, "0 to 1.5 eV": 0.79}, "shares_at_the_fermi_level_percent": {"Hf 5d": 68, "Sc 3d": 24, "N 2p": 2, "Zn 3d": 1, "the rest": 4}, "states_at_the_fermi_level_per_eV_per_atom_of_its_element": {"Sc 3d": 0.5, "Hf 5d": 0.7, "Zn 3d": 0.019, "N 2p": 0.043}}, "ground_state": {"method": "r²SCAN", "program": "our DFT code", "energy_above_hull_meV_per_atom": 107, "magnetic_order": "none"}, "notes_on_the_results": {"notes": ["Within 1.5 eV of the Fermi level the density of states, per eV and atom and averaged over about 0.1 eV, is highest (1.74) at +1.15 eV. It stays above half of that from +0.98 to +1.43 eV. Within 1.5 eV of the Fermi level it is lowest (0.27) at −0.90 eV."]}, "run_times": {"this_property": ["Our DFT code, r²SCAN single point with density of states (5 atoms, 8×8×8 k-mesh, 15×15×15 k-mesh for the density of states): 30 s on 4 vCPUs (Intel Xeon)."]}}